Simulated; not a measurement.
{"property": "adsorption energy", "adsorbate": "N2O", "adsorbate_name": "nitrous oxide", "adsorbate_formula": "N2O", "surface": "bare Pd(111)", "series": ["Adsorption of oxidants on bare Pd(111), changing the oxidant", "Adsorption of N2O on the close-packed faces of bare metals, changing the metal"], "definition": "The energy of the slab with one adsorbate, less those of the relaxed clean slab and the free adsorbate, so that a negative one means binding. It has no zero-point, thermal or spin–orbit term.", "method": "Plane-wave PAW DFT, with a dipole correction and Gaussian smearing of 0.2 eV, extrapolated to none. r²SCAN+rVV10 relaxed the slabs at a cutoff of 570 eV with a shifted 2×2 mesh, and their energies are single points with a shifted 3×3 mesh. rev-vdW-DF2 and vdW-DF2 each relaxed the lowest structure and its references again, with no search of its own (so a looser form may be lower in it) and with the slab scaled to its own lattice, at 510 eV (570 for vdW-DF2). The free adsorbate is in a box, at Γ with 0.01 eV of smearing. The DFT code's cutoffs are the middle of a smooth edge, and its single points have its search for lower electronic states. The slab's runs have no spin, though r²SCAN+rVV10 would lower the clean one's free energy at this smearing by 0.43 eV by making it magnetic, which is probably an artefact.", "slab": "The slab was cut from the bulk crystal, with 4 atomic layers. The lowest 2 are held at the bulk's places. Its cell has 64 Pd, and one adsorbate on one side, which is 0.95 per nm².", "search": "The learned potential PET-MAD with D3 and another learned potential proposed poses from 208 starts and 24 further moves. DFT took a few steps in 10 trials, and went on to relax 5. The search was for the whole molecule, and didn't look for its reactions, whose products may lie much lower. Starts were put in contact, so a barrier may lie between the gas and a structure here.", "known_errors": "Against 16 measured energies of NH₃ and small organic molecules on Cu, Ag, Au and Pt, r²SCAN+rVV10 failed our check. It missed them by 0.22 eV on average (31% of their mean), always binding too strongly, and changes between like cases by 0.22 eV (42%). The other methods' errors in the energies were 11% in rev-vdW-DF2, 34% in vdW-DF2 and 55% in RPBE (4 cases). Against the RPA on its own structures, on Cu, Ru, Mo and TiN, r²SCAN+rVV10 bound molecules more strongly by 0.42 eV on average (44%, in 38 cases), and atoms and radicals by 0.45 eV (12%, in 17). rev-vdW-DF2 did so by 21% and 13%. In 70 random cases, two searches that were at least as thorough as this one differed by over 0.05 eV in five (by up to 1.2 eV, or about 50%), and in a sixth only one of them found a minimum with the molecule whole. So a lower structure is missed in a few per cent or more. In 25 cases, 1.3 to 2 times the area moved the energy by 0.02 eV on average (1%), and 0.19 at most. On ten metallic faces two more held layers moved CO's and O's energies by 0.06 eV on average (2%), and by 0.13 at most.", "adsorption_energy_eV": {"r²SCAN+rVV10": -0.41, "rev-vdW-DF2": -0.3, "vdW-DF2": -0.2}, "agreement": "The 3 functionals agree on the sign. They span 0.21 eV, or 51% of r²SCAN+rVV10's value.", "in_r²SCAN+rVV10": {"geometry": {"about": "A bond here is a distance within 0.4 Å of the sum of two covalent radii, or 0.3 Å with H.", "binding": "1 of its N is bonded to 1 Pd of the surface.", "bonds_to_the_surface": {"adsorbate N (which had bonds to 1 N) to surface Pd": {"ang": [2.16], "bond_index_ICOBI": [0.22]}}, "height_of_its_lowest_N_over_the_outermost_Pd_ang": 2.24, "its_most_changed_bonds_free_and_adsorbed_ang": {"N–N": [[1.126, 1.133]], "N–O": [[1.179, 1.176]]}, "largest_move_in_the_slab_but_for_H_ang": {"Pd": 0.08}, "shortest_distance_to_its_periodic_images_ang": 9.76}, "parts_of_the_energy_eV": {"straining_the_slab": 0.02, "straining_the_adsorbate": 0.0, "joining_the_two_in_those_shapes": -0.43}, "rVV10's_term_within_the_whole_eV": -0.18, "bader_charges_e": {"net_on_the_adsorbate's_atoms": -0.05, "at_its_closest_bonds_before_and_after": {"adsorbate N (which had bonds to 1 N)": [0.19, 0.06], "surface Pd": [-0.03, 0.11]}}, "dipole_of_the_free_adsorbate_debye": 0.12, "work_function_clean_and_covered_eV": [5.33, 5.07], "d_band_centre_of_the_clean_site_from_the_fermi_level_eV": {"Pd": -1.82}, "vibrations": {"about": "Harmonic and unscaled. The slab is fixed. Modes against the surface are rough, and those under 100 cm⁻¹ aren't listed.", "free_per_cm": [2343, 1338, 617, 616], "adsorbed_per_cm": [2314, 1306, 549, 527, 154], "change_of_zero_point_energy_on_adsorption_eV": 0.01}, "other_relaxed_structures": [{"binding": "1 of its N is bonded to 1 Pd of the surface; its O is bonded to 1 Pd of the surface.", "closest_bonds": ["adsorbate N (which had bonds to 1 N) to surface Pd, 2.07 Å", "adsorbate O (which had bonds to 1 N) to surface Pd, 2.19 Å"], "energy_from_the_same_zero_eV": -0.22}], "structure": {"about": "In Å, from the slab's nearest atom, with z along the outward normal.", "cell_ang": [[11.004, 0.0, 0.0], [-5.502, 9.529, 0.0], [0.0, 0.0, 24.0]], "adsorbate": ["N -0.12 0.08 2.16", "N -0.78 0.49 2.98", "O -1.47 0.93 3.83"], "nearest_atoms_of_the_slab": ["Pd 0.00 0.00 0.00", "Pd -1.39 2.40 -0.09", "Pd -2.77 0.00 -0.09", "Pd 1.39 2.40 -0.09", "Pd -1.38 -2.40 -0.09", "Pd 2.77 0.00 -0.09", "Pd 1.39 -2.40 -0.09", "Pd -1.37 0.79 -2.32", "Pd 1.36 0.79 -2.32", "Pd -0.01 -1.57 -2.32"]}}, "as_the_other_functionals_relaxed_it": {"rev-vdW-DF2": {"lattice_longer_by_percent": 0.6, "bond_from_its_N_to_Pd_ang": 2.14}, "vdW-DF2": {"lattice_longer_by_percent": 5.1, "binding": "Its N is near enough to the surface's Pd for a long or partial bond.", "distance_from_its_N_to_Pd_ang": 2.58}}, "orbital_levels_from_the_vacuum_eV": {"about": "An empty level within 1.2 eV of the vacuum is left out.", "r²SCAN+rVV10": {"free_adsorbate": {"highest_filled": -8.64, "lowest_empty": -1.22}}}, "runs_below": "They are those on the slab with its adsorbate, and any that ran out of memory. The references' had like inputs, and are left out with their warnings. The first steps were stopped after six on purpose, which the DFT code can call a failure.", "run_times": ["relaxations with a learned potential, and not DFT (67 atoms): 19 s on one shared H100.", "search for poses with the learned potential PET-MAD-S 1.6.0 and D3 (67 atoms): 808 s on 16 vCPUs (AMD EPYC).", "r²SCAN+rVV10 first steps from several poses in the DFT code, 3 runs (67 atoms): 315 to 1,859 s each on 8 vCPUs (AMD EPYC, Intel Xeon).", "r²SCAN+rVV10 relaxation, 2 runs (67 atoms): 82 to 408 s each on 8 vCPUs (AMD EPYC, Intel Xeon).", "r²SCAN+rVV10 forces at displaced structures, for vibrations, in the DFT code, 2 runs (67 atoms): 1,571 to 1,908 s each on 8 vCPUs (Intel Xeon).", "r²SCAN+rVV10 single point, 5 runs (67 atoms): 220 to 1,606 s each on 8 vCPUs (AMD EPYC, Intel Xeon).", "rev-vdW-DF2 relaxation (67 atoms): 253 s on 8 vCPUs (Intel Xeon).", "rev-vdW-DF2 single point (67 atoms): 189 s on 8 vCPUs (Intel Xeon).", "vdW-DF2 relaxation (67 atoms): 619 s on 8 vCPUs (Intel Xeon).", "vdW-DF2 single point (67 atoms): 162 s on 8 vCPUs (Intel Xeon)."]}